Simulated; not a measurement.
{"formula": "Sb4Te3Se3", "space_group": "Cm", "property": "Seebeck coefficient against doping and temperature", "of": {"carriers": "holes"}, "method": {"name": "Boltzmann equation at a constant relaxation time, on r²SCAN's bands with spin–orbit coupling and without rVV10", "program": "The DFT code and BoltzTraP2 26.3.1", "known_error": "In our tests on six undoped semimetals at 300 K, it had the wrong sign in four, and missed the measured coefficients by 9 to 177 μV/K. In later tests with the DFT code on ScAs and WSi₂, whose bands overlap by over 1 eV, it had the right signs, and missed their small coefficients by up to 7 μV/K. In our tests on 18 doped crystals with gaps under 1 eV in r²SCAN, it missed 76 measured coefficients by 24 μV/K in the median, and nine in ten by under 100."}, "notes": ["BoltzTraP2 interpolated the bands from 519 k-points that symmetry leaves distinct, and misses further points near the edges by about 3 meV.", "Each mass is that of one parabolic band with as many holes and the same conductivity or Seebeck coefficient. Those are of the holes alone, and count the undoped crystal's own among them.", "The values without an axis are for grains of all orientations side by side. In so low a symmetry the axes are the conductivity's principal ones, which are found anew at each doping and temperature.", "While one sign of carrier conducts, the coefficient depends on how the relaxation time changes with energy, and not on its length. The second set of values has scattering in proportion to the density of states, which in doped crystals missed measurements by more, nearly always falling short, and sometimes had the wrong sign.", "Doping only moves the Fermi level in the static crystal's bands, which is crude at 10²¹ per cm³. Phonon drag and polarons are left out, and whether the crystal can be so doped or so heated isn't calculated.", "The remaining notes are on the crystal's structure and ground state.", "Without spin–orbit coupling, a narrow gap in r²SCAN+rVV10 of a compound of Sb, Te, Hg or Tl can be too wide as well as too narrow.", "With spin–orbit coupling a gap in r²SCAN+rVV10 is usually too narrow, so it needn't be nearer the real one than the gap without."], "caution": "Some of these results are doubtful; see the notes after them.", "structure": {"cell": {"a": 20.249, "b": 4.159, "c": 7.199, "beta": 96.97}, "sites": [["Sb", "2a", 0, 0, 0], ["Sb", "2a", 0.18, 0, 0.3885], ["Sb", "2a", 0.4971, 0, 0.4998], ["Sb", "2a", 0.6774, 0, 0.8991], ["Te", "2a", 0.4119, 0, 0.807], ["Te", "2a", 0.7654, 0, 0.5897], ["Te", "2a", 0.9111, 0, 0.3008], ["Se", "2a", 0.0897, 0, 0.6987], ["Se", "2a", 0.253, 0, 0.088], ["Se", "2a", 0.5885, 0, 0.1969]], "relaxed_in": "r²SCAN+rVV10", "starting_structure": "a calculated one from the Materials Project"}, "values": {"net_doping_per_cm3": [1e+18, 1e+19, 1e+20, 1e+21], "seebeck_coefficient_microvolt_per_K": {"300 K": [95, 111, 120, 27], "600 K": [58, 203, 186, 57], "900 K": [46, 118, 221, 88]}, "seebeck_coefficient_with_scattering_by_density_of_states_microvolt_per_K": {"300 K": [60, 4, -17, -3], "600 K": [7, 24, -5, -3], "900 K": [-7, -1, 7, -4]}, "seebeck_coefficient_by_axis_microvolt_per_K": {"best conducting": {"300 K": [89, 112, 113, 27], "600 K": [37, 190, 180, 56], "900 K": [17, 90, 214, 87]}, "second": {"300 K": [81, 111, 120, 28], "600 K": [26, 191, 185, 59], "900 K": [12, 85, 218, 89]}, "third": {"300 K": [130, 110, 134, 24], "600 K": [185, 250, 197, 55], "900 K": [206, 248, 238, 89]}}, "conductivity_over_relaxation_time_1e18_per_ohm_m_s": {"300 K": [0.35, 1.5, 11, 68], "600 K": [1.0, 1.5, 9.8, 61], "900 K": [2.6, 2.8, 8.4, 53]}, "conductivity_over_relaxation_time_by_axis_1e18_per_ohm_m_s": {"best conducting": {"300 K": [0.44, 1.9, 13, 78], "600 K": [1.3, 1.9, 12, 70], "900 K": [3.4, 3.5, 9.9, 60]}, "second": {"300 K": [0.39, 1.6, 12, 74], "600 K": [1.2, 1.7, 11, 66], "900 K": [3.1, 3.2, 9.2, 58]}, "third": {"300 K": [0.22, 0.97, 7.8, 51], "600 K": [0.52, 1.0, 7.2, 46], "900 K": [1.3, 1.5, 6.2, 40]}}, "undoped_seebeck_coefficient_microvolt_per_K": {"300 K": -4, "600 K": 29, "900 K": 37}, "undoped_seebeck_coefficient_with_scattering_by_density_of_states_microvolt_per_K": {"300 K": 20, "600 K": 2, "900 K": -8}, "undoped_seebeck_coefficient_by_axis_microvolt_per_K": {"best conducting": {"300 K": -14, "600 K": 8, "900 K": 9}, "second": {"300 K": -28, "600 K": -3, "900 K": 3}, "third": {"300 K": 72, "600 K": 166, "900 K": 200}}, "undoped_conductivity_over_relaxation_time_1e18_per_ohm_m_s": {"300 K": 0.29, "600 K": 1.0, "900 K": 2.6}, "undoped_conductivity_over_relaxation_time_by_axis_1e18_per_ohm_m_s": {"best conducting": {"300 K": 0.38, "600 K": 1.3, "900 K": 3.4}, "second": {"300 K": 0.34, "600 K": 1.2, "900 K": 3.2}, "third": {"300 K": 0.15, "600 K": 0.49, "900 K": 1.2}}, "undoped_carriers_of_each_sign_per_cm3": {"300 K": 6.1e+17, "600 K": 3.6e+18, "900 K": 1.3e+19}, "fermi_level_below_the_valence_band_top_eV": {"300 K": [0.01, 0.1, 0.24, 0.44], "600 K": [-0.01, 0.05, 0.2, 0.42], "900 K": [-0.03, -0.01, 0.14, 0.39]}, "conductivity_mass_in_electron_masses": {"300 K": [0.12, 0.19, 0.26, 0.42], "600 K": [0.21, 0.23, 0.29, 0.46], "900 K": [0.3, 0.31, 0.35, 0.53]}, "seebeck_mass_in_electron_masses": {"300 K": [0.1, 0.19, 0.98, 0.89], "600 K": [0.34, 0.43, 0.92, 0.97], "900 K": [0.72, 0.74, 0.94, 1.0]}, "highest_power_factor_over_relaxation_time_1e10_W_per_m_K2_s": {"300 K": 19, "600 K": 42, "900 K": 58}, "doping_at_that_power_factor_per_cm3": {"300 K": 2e+20, "600 K": 3e+20, "900 K": 3e+20}, "seebeck_coefficient_at_that_power_factor_microvolt_per_K": {"300 K": 98, "600 K": 137, "900 K": 155}, "with_a_coefficient_of_at_least_100_microvolt_per_K": {"highest_power_factor_over_relaxation_time_1e10_W_per_m_K2_s": {"300 K": 19}, "doping_at_that_power_factor_per_cm3": {"300 K": 2e+20}, "seebeck_coefficient_at_that_power_factor_microvolt_per_K": {"300 K": 101}}, "gap_of_these_bands_eV": 0.03}, "ground_state": {"method": "r²SCAN+rVV10", "program": "dft", "energy_above_hull_meV_per_atom": 3, "magnetic_order": "none"}, "notes_on_the_results": {"notes": ["The undoped crystal's own electrons and holes change the coefficient by 10 μV/K or more up to 10¹⁸ per cm³ at 300 K, up to 10¹⁹ at 600 K and up to 10²⁰ at 900 K, and the second set's often at heavier doping and lower temperature too. Those values hang on the gap, and on giving electrons and holes the same relaxation time. r²SCAN usually makes a gap too narrow. HSE06 gives these bands a gap of 0.06 eV.", "The bands have a gap of 0.03 eV, against a gap of 0.23 eV without spin–orbit coupling. A narrow gap or an overlap can change much with the method, and these results with it.", "Within 0.3 eV of their top, the valence bands have maxima at a point near k = (0, 0.02, 0) (one valley, with one spin), at a point near k = (0.77, 0.25, −0.25) (4 valleys, with one spin, 0.23 eV lower), at a point near k = (0.54, 0, −0.5) (2 valleys, with one spin, 0.23 eV lower), at a point near k = (0.77, 0.25, −0.25) (4 valleys, with one spin, 0.24 eV lower) and further off at other points. Here k is in the reciprocal axes of the conventional cell. Valleys with a barrier of under 15 meV between them count as one. Where the coupling parts the spins, a valley that is named for a point may lie beside it.", "The undoped values hang on the gap, and the coefficient above all on the assumption that electrons and holes have the same relaxation time. At 300 and 900 K the two sets disagree even in its sign, so the bands alone don't settle it.", "The highest power factor is sought among the dopings of 10¹⁷ to 10²¹ per cm³ that give the coefficient the carriers' own sign, and leave the Fermi level within 0.5 eV of the gap. At 300 K its coefficient is under 100 μV/K in size, so the carriers' own conduction of heat would leave a poor thermoelectric."]}, "run_times": {"this_property": ["r²SCAN single point, 2 runs (10 atoms): 26 s (36 k-points) and 31 s (144 k-points) on 4 vCPUs.", "r²SCAN single point with band energies, 2 runs (10 atoms, 100 k-points): 3 s (bands at 5 k-points) and 3 s (bands at 127 k-points) on one H100 GPU.", "r²SCAN single point with band energies (10 atoms, 100 k-points, bands at 5 k-points): 18 s on 4 vCPUs (AMD EPYC 9R45).", "r²SCAN+SOC single point with band energies, 5 runs (10 atoms, 80 k-points): from 57 s (bands at 46 k-points) to 2.1 min (bands at 128 k-points) on 16 vCPUs (AMD EPYC), summing to 7.8 min.", "BoltzTraP2, band interpolation and Boltzmann transport (10 atoms, 18 bands, 519 irreducible k-points): 20 s on 4 vCPUs (AMD EPYC).", "BoltzTraP2, band interpolation and search for valleys (10 atoms, 18 bands, 519 irreducible k-points): 13 s on 4 vCPUs (AMD EPYC).", "Together these used 2.2 vCPU-hours and 6 s of an H100."]}}